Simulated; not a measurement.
{"formula": "MnRhSnO6", "space_group": "P4_2nm", "property": "band gap and magnetic moments under pressure", "method": {"name": "r²SCAN+U (U = 1.7 eV on Mn), from cells of slightly less and more volume with the shape and atoms relaxed, at 0 K", "program": "dft", "known_error": "In our tests of r²SCAN on nine mostly stiff crystals without moments, the gap's dE/d ln V was on average 1.0 eV from the measured one and its dE/dP 7 meV per GPa, though a soft crystal's error per GPa can be many times that, and those tests say nothing of a magnet's slopes."}, "notes": ["The slopes leave out spin–orbit coupling, which can change them.", "The remaining notes are on the crystal's structure and ground state.", "The magnetic orders were compared without spin–orbit coupling, which is strong on Rh, and can change which is lowest.", "r²SCAN+U can choose the wrong magnetic order, or give one to a crystal that really has none."], "caution": "Some of these results are doubtful; see the notes after them.", "values": {"gap_slope_with_pressure_meV_per_GPa": 1.4, "gap_slope_with_log_volume_eV": -0.33, "least_direct_gap_slope_with_log_volume_eV": -0.66, "log_moment_slope_with_log_volume": 0.82, "hydrostatic_bulk_modulus_GPa": 228}, "structure": {"cell": {"a": 4.55, "c": 9.236}, "sites": [["Mn", "2a", 0, 0, 0], ["Rh", "2a", 0, 0, 0.3339], ["Sn", "2a", 0, 0, 0.6655], ["O", "4c", 0.1846, 0.1846, 0.1598], ["O", "4c", 0.1963, 0.1963, 0.8403], ["O", "4c", 0.2034, 0.2034, 0.4967]], "relaxed_in": "r²SCAN+U (U = 1.7 eV on Mn)", "starting_structure": "a calculated one from the Alexandria database"}, "ground_state": {"method": "r²SCAN+U", "program": "dft", "energy_above_hull_meV_per_atom": 80, "band_gap_eV": 0.21, "band_gap_with_spin_orbit_eV": 0.21, "magnetic_order": "ferrimagnetic"}, "notes_on_the_results": {"notes": ["With 1% less and more volume (steps of 0.01 in ln V), and the shape and atoms relaxed, in the same magnetic order, the pressure changes by +2.34 and −2.22 GPa, which is a bulk modulus of 228 GPa. Each 1% of volume changes a by 0.39% and c by 0.22%.", "The r²SCAN+U gap changes by +3 meV when squeezed and by −4 meV when stretched, so dE/d ln V is −0.33 eV and dE/dP is 1.4 meV per GPa.", "The least direct gap changes by +6 meV when squeezed and by −7 meV when stretched, so its dE/d ln V is −0.66 eV and its dE/dP is 2.9 meV per GPa.", "The integral of the spin density's size, which is 0.47 μB per atom, changes by −0.80% when squeezed and by +0.84% when stretched, so d ln m/d ln V is 0.82. The net moment doesn't change.", "A slope of under 1 eV in the volume is within the method's error, so even its sign is unsure.", "The remaining notes are on the crystal's structure and ground state.", "The crystal has moments on Rh, which has no U, and in our tests on such compounds so narrow a gap in r²SCAN+U was typically a seventh of HSE06's."]}, "run_times": {"this_property": ["r²SCAN+U relaxation in a fixed cell, 5 runs (18 atoms, 192 k-points, spin-polarised): from 17 s (1 step) to 34 s (5 steps) on 16 vCPUs (AMD EPYC), summing to 2.0 min.", "r²SCAN+U single point with band energies, 3 runs (18 atoms, 192 k-points, bands at 76 k-points, spin-polarised): 19 to 29 s each on 16 vCPUs (AMD EPYC), summing to 70 s.", "Together these used 50 vCPU-minutes."]}}